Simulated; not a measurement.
{"formula": "Na2SO4", "space_group": "Fddd", "property": "the electronic and static permittivities, Born charges and optical vibrations at Γ", "method": {"name": "the dielectric response, starting from the crystal as relaxed in r²SCAN", "program": "our DFT code", "run_in": "r²SCAN", "as_run": ["Our DFT code calculated the response to a field and the vibrations at Γ by perturbation theory in r²SCAN, for the relaxed crystal."], "by_quantity": ["birefringence: r²SCAN, of the electrons alone, at long wavelengths; in size", "refractive index: r²SCAN, of the electrons alone, at long wavelengths"], "in_general": "Perturbation theory gives the electronic permittivity and, except in most magnets, the Born charges. Where it can't take the ground state's functional, another stands in. Harmonic vibrations give the ions' part. Against measurements, r²SCAN's electronic permittivity was typically 5% off (HSE06's 2%), at worst 31% high or 66% low, and the top frequency 3%. Across 120 crystals, r²SCAN's static permittivity was typically 4% off below 20, and 21% above. Our DFT code gives the electrons' response and force constants. A repeat uses VASP. Our own scripts take slopes where runs give only forces or Berry phases, impose symmetry and sum rules, find the modes, and apply Gonze and Lee's formulas."}, "notes": ["Our DFT code calculated the response to a field and the vibrations at Γ by perturbation theory in r²SCAN, for the relaxed crystal."], "values": {"electronic_permittivity": 2.19, "static_permittivity": 5.3, "refractive_index": 1.48, "birefringence": 0.015, "lowest_optical_vibration_at_Γ_in_cm⁻¹": 86, "highest_vibration_at_Γ_without_the_longitudinal_shift_in_cm⁻¹": 1149, "highest_vibration_at_Γ_with_the_longitudinal_shift_in_cm⁻¹": 1201}, "structure": {"origin_choice": 2, "cell": {"a": 5.856, "b": 9.732, "c": 12.267}, "sites": [["Na", "16f", 0.125, 0.44, 0.125], ["S", "8a", 0.125, 0.125, 0.125], ["O", "32h", 0.0213, 0.285, 0.4433]], "relaxed_in": "r²SCAN", "starting_structure": "a measured one from the Crystallography Open Database"}, "notes_on_the_results": {"notes": ["Electronic permittivity ε∞, with the ions held: 2.17 along a, 2.21 along b and 2.19 along c, with a mean of 2.19. Well below the gap and above the vibrations, the mean gives a refractive index of 1.480, and the birefringence is 0.015.", "Born charges in e, as means over directions: Na +1.10, S +3.19, O −1.35 (principal values −2.08, −1.03 and −0.94).", "Static permittivity, with the ions free and the cell held: 5.45 along a, 6.41 along b and 4.04 along c, with a mean of 5.30. Of the 3.11 that the ions add to the mean, 0.88 comes from the vibration at 181 cm⁻¹ (kinetic energy 65% Na and 27% O), 0.63 from that at 146 cm⁻¹ (68% O and 29% Na) and 0.62 from that at 187 cm⁻¹ (56% O and 39% Na). The polar vibrations' mean frequency, weighted by what each adds and taken over inverse squares, is 192 cm⁻¹.", "Optical vibrations at Γ, without the longitudinal shift, run from 86 to 1149 cm⁻¹, and number 39. The lowest one's kinetic energy is 45% Na, 41% O and 14% S, and the highest one's 55% O and 45% S. With the field that a long polar wave brings, the highest frequency in any direction is 1201 cm⁻¹."]}, "run_times": {"this_calculation": ["Our DFT code, r²SCAN DFPT Γ-point phonons, permittivity and Born charges with their ground state (14 atoms, 63 k-points): 2.6 min on 16 vCPUs (Intel Xeon)."]}}